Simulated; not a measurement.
{"formula": "CsCl", "space_group": "Pm-3m", "property": "surface energy and band edges", "of": {"face": "(1 1 0)", "termination": "CsCl, with CsCl at 2.89 Å beneath it as cut"}, "method": {"name": "r²SCAN+rVV10 on a slab, with HSE06 for the band edges that are marked so", "program": "dft", "known_error": "In our tests on ten faces, ionisation energies were on average 0.4 eV off in HSE06 and 0.8 in r²SCAN, and up to 1.1 and 1.7 too low (MgO), and seven faces' affinities 0.3 and 0.4 eV off on average, and up to 0.9 and 1.2; the surface energy is untested."}, "notes": ["The band edges are the crystal's own, and leave out the face's states in the gap.", "The cut breaks 17.0 Cs–Cl (3.54 Å) bonds per nm², for the two new faces together.", "The slab is bare and stoichiometric. A learned potential (PET-OMat) chose its cut and starting positions, from which r²SCAN+rVV10 relaxed it, with its middle held. A reconstruction may have been missed.", "The remaining notes are on the crystal's structure and ground state.", "The gap of a halide in r²SCAN+rVV10 is typically 25 to 35% too narrow, by our tests."], "structure": {"cell": {"a": 4.085}, "sites": [["Cs", "1a", 0, 0, 0], ["Cl", "1b", 0.5, 0.5, 0.5]], "relaxed_in": "r²SCAN+rVV10", "starting_structure": "a measured one from the Crystallography Open Database", "slab": {"atoms": 14, "thickness_A": 20.2, "surface_cell": {"a": 4.08, "b": 5.78, "gamma": 90.0}}}, "values": {"surface_energy_J_per_m2": 0.27, "ionisation_energy_eV": 6.06, "electron_affinity_eV": 0.25, "ionisation_energy_hse06_eV": 6.62, "electron_affinity_hse06_eV": -0.03, "filled_surface_states_above_valence_top_eV": 0.35, "tensile_surface_stress_averaged_over_directions_N_per_m": 0.3, "outer_atoms_move_out_from_slab_middle_A": {"Cs": -0.02, "Cl": -0.03}}, "measured": ["Measured on CsCl (Pm-3m): ionisation energy 7.71 eV (photoelectric threshold)."], "ground_state": {"method": "r²SCAN+rVV10", "program": "dft", "energy_above_hull_meV_per_atom": 0, "magnetic_order": "none"}, "run_times": {"this_property": ["The learned potential PET-OMat, first guess at the structure, which DFT may not use (2 atoms): 6 s on 4 vCPUs (AMD EPYC).", "The learned potential PET-OMat, screening and relaxations of candidate slabs, 3 runs (at most 128 atoms): from 20 s (1 face) to 71 s (8 faces) on 16 vCPUs (AMD EPYC), summing to 2.0 min.", "r²SCAN+rVV10 relaxation in a fixed cell, 9 runs (cell with vacuum): from 13 s (14 atoms, 12 k-points, 2 steps) to 63 s (76 atoms, 3 k-points, 3 steps) on 16 vCPUs (Intel Xeon), summing to 4.7 min.", "r²SCAN+rVV10 relaxation in a fixed cell (10 atoms, 12 k-points, cell with vacuum, 4 steps): 15 s on 4 vCPUs (Intel Xeon).", "r²SCAN+rVV10 single point, 10 runs (cell with vacuum): from 14 s (36 atoms, 4 k-points) to 94 s (76 atoms, 6 k-points) on 16 vCPUs (Intel Xeon), summing to 5.5 min.", "r²SCAN+rVV10 single point, 10 runs: from 6 s (2 atoms, 180 k-points) to 44 s (18 atoms, 12 k-points, cell with vacuum) on 4 vCPUs (Intel Xeon), summing to 3.0 min.", "r²SCAN+rVV10 single point with band energies, 5 runs (cell with vacuum): from 20 s (14 atoms, 20 k-points, bands at 33 k-points) to 4.0 min (76 atoms, 6 k-points, bands at 17 k-points) on 16 vCPUs (Intel Xeon), summing to 7.1 min.", "r²SCAN+rVV10 single point with band energies (2 atoms, 5×5×5 k-mesh, bands at 1 k-point): 3 s on 4 vCPUs (Intel Xeon).", "HSE06 single point with band energies (2 atoms, 5×5×5 k-mesh, bands at 3 k-points): 7 s on 16 vCPUs (Intel Xeon).", "HSE06 single point, 5 runs (cell with vacuum): from 14 s (10 atoms, 9 k-points) to 1.7 min (36 atoms, 4 k-points) on 16 vCPUs (Intel Xeon), summing to 4.9 min.", "Together these used 6.7 vCPU-hours.", "These runs were for 5 cuts of its faces together."]}}